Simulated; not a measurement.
{"title": "First ligand exchange, on α-cristobalite SiO₂(101) with 4.9 single silanols per nm²: Ni(acac)₂ binds at O–H and loses acac as Hacac", "sort": "first ligand exchange", "process": "Steps of this sort occur in a precursor's half-cycle of atomic layer deposition. These molecules and this surface are one of many combinations that were calculated for comparison, and need not be a working process.", "equation": "O–H* + Ni(acac)₂ → O–Ni(acac)* + Hacac", "notation": "A star marks what is bound to the surface. acac is acetylacetonato.", "surface": "α-cristobalite SiO₂(101) with 4.9 single silanols per nm²", "molecules": ["Ni(acac)₂, bis(acetylacetonato)nickel", "Hacac, acetylacetone (enol)"], "series": [{"series": "on several surfaces: Ni(acac)₂ binds at X–H and loses acac as Hacac", "what_changes": "the surface", "here": "α-cristobalite SiO₂(101) with 4.9 single silanols per nm²"}, {"series": "on α-cristobalite SiO₂(101) with 4.9 single silanols per nm²: M(acac)₂ binds at O–H and loses acac as Hacac", "what_changes": "the central atom M", "here": "Ni"}, {"series": "on α-cristobalite SiO₂(101) with 4.9 single silanols per nm²: NiL₂ binds at O–H and loses L as HL", "what_changes": "the ligand L", "here": "acac"}], "method": {"slab": "The slab was cut from the bulk crystal, with two sheets of tetrahedra. Its lowest layers are held at the bulk's places, and their cut bonds are capped with H. Its top was annealed with the learned potential PET-MAD-S 1.6, and r²SCAN+rVV10 then chose among several forms. The cell has r²SCAN+rVV10's own lattice constants. For this record DFT relaxed all but the 40 held atoms of the slab's 112 (Si₃₂H₁₆O₆₄), in a periodic cell of 12.86 by 12.86 Å at 99° (1.63 nm²) that is 27.5 Å high.", "dft": "Plane-wave PAW DFT in our DFT code, with a cutoff of 540 eV (around which the plane waves fade out), the Γ point alone, Gaussian smearing of 0.01 eV and a dipole correction. Each gas is one molecule in a box, at the same cutoff. Structures were converged on r²SCAN+rVV10's own forces, to 0.03 eV/Å unless a doubt says otherwise, by our optimiser, in which a learned potential only chooses the next point. Each energy is then a single point with a search for lower electronic states, magnetic ones included. The values in HSE06-D3(BJ), rev-vdW-DF2, RPBE and ωB97M-V are such single points on r²SCAN+rVV10's structures, and not those methods' own minima or saddles. RPBE has no dispersion term, so can put a state that dispersion binds, as it does a large adsorbed molecule, far too high.", "search": "Paths were searched with the potential PET-MAD (PET-MAD-S 1.6, learned from r²SCAN without spin), with D3(BJ) added. From 16 choices of reacting atoms it relaxed 209 poses with the bonds half made, tried to climb from 32 of them to saddles, and drove the bonds from 20 other starts, and found 27 paths, repeats included. The choices were of these sorts: at an OH bonded to one Si, with that group's own hydrogen; at an OH bonded to one Si, with the proton of a neighbour, an OH bonded to one Si; at an OH bonded to one Si, with that group's own hydrogen, from a start that also touches an OH bonded to one Si. A second learned potential made 179 further searches for saddles and relaxed 200 poses of the adsorbed gas. 5 of the lowest paths were then tried in DFT. The record gives one that runs downhill from the gas if there is one, and otherwise the lowest, preferring those without side reactions. Each saddle has a negative curvature in DFT, and was followed down on both sides. A lower path, or another reaction altogether, may exist. Any barrier between the gas and the path's start wasn't searched for in DFT.", "zero_point_terms": "They are harmonic, from the vibrations of 13 atoms at and around the reacting bonds, with all the others held. Each is for r²SCAN+rVV10's own states, and needn't suit a method whose value is between others. None is given for a value whose free molecule isn't wholly among those atoms.", "warnings": "The optimiser's points go through the program's interface for dynamics, which can warn of a trajectory's energy whenever the search jumps to an unrelated structure. A real change of electronic state at a given structure shows against its single point, and is then listed as a doubt."}, "known_errors": ["This sort of step missed our check against measurements. Against 4 measured apparent activation energies, of silanes with silica's OH and of water with Al–CH₃, with zero-point terms added, r²SCAN+rVV10 was off by 0.27 eV on average (31% of their mean size), and too low in 2. On the same structures the error was 0.26 eV (30%) in HSE06-D3(BJ), 0.28 eV (33%) in rev-vdW-DF2, 0.48 eV (56%) in RPBE. Of 5 differences over 0.3 eV between those cases, r²SCAN+rVV10 had the right sign in 3, and was off by 0.45 eV (55%) on average. One reference was measured in supercritical CO₂, and one is our slope through two measured rates. No barrier of a metal precursor, or on a nitride, was checked. As a rough test of energies, one molecule's ligand exchanges in r²SCAN+rVV10 released this share of a whole cycle's measured heat, which includes the film's condensation: 72% for Al₂O₃.", "In 97 random steps of this kind, searched with one potential, a second search with twice the tries found a path more than 0.1 eV lower, or one with no barrier, in 16, where barriers averaged 0.9 eV. Three slower ones hadn't ended, and neither search can find a mechanism that wasn't among its routes.", "On our structures, mostly of non-metals, VASP's single points repeated 133 of r²SCAN+rVV10's barriers to 0.008 eV on average (1% of their mean size), and 159 reaction energies to 0.012 eV (1%). A finer k-mesh moved such values by under 0.01 eV on average (under 1%), and by 0.17 eV at most.", "Energies are electronic ones, extrapolated to no smearing, with no zero-point, thermal or entropy terms and no spin–orbit coupling. They hold for this slab and coverage, and the slab's size wasn't varied for this case."], "doubts": ["Some of these results are doubtful; see the notes after them."], "reacting_bonds": {"site_and_mechanism": "at an OH bonded to one Si, with that group's own hydrogen, from a start that also touches an OH bonded to one Si (as the search began, since a pair that it drew together doesn't meet on the path)", "bonds_to_form": ["H102–O130", "Ni113–O98"], "bonds_to_break": ["O98–H102"], "pairs_that_the_search_drew_together": ["Ni113–O105"], "bonds_free_to_break_or_stay": ["Ni113–O130", "Ni113–O134"]}, "outcome": "One saddle was found on the path. The path's largest rise is from the adsorbed complex to the products apart.", "values": [{"quantity": "barrier", "definition": "The energy of the saddle less that of the adsorbed complex. The path itself starts 0.33 eV above the latter, and no barrier between those two was calculated.", "eV": {"r²SCAN+rVV10": 1.05, "HSE06-D3(BJ)": 0.87, "rev-vdW-DF2": 1.17, "RPBE": 1.12, "ωB97M-V": 0.95}, "agreement": "The slab's 4 methods with dispersion span 0.30 eV, or 29% of r²SCAN+rVV10's value.", "zero_point_term_to_add_eV": {"r²SCAN+rVV10": -0.06}}, {"quantity": "saddle's energy from the gas", "definition": "The energy of the saddle less that of the reactants apart. It's negative where the saddle lies below the gas's level.", "eV": {"r²SCAN+rVV10": -0.34, "HSE06-D3(BJ)": -0.58, "rev-vdW-DF2": -0.07, "RPBE": 1.3, "ωB97M-V": -0.47}, "agreement": "The slab's 4 methods with dispersion agree on the sign, and span 0.51 eV, or 150% of r²SCAN+rVV10's value. RPBE, without dispersion, has the opposite sign to r²SCAN+rVV10."}, {"quantity": "reverse barrier", "definition": "The energy of the saddle less that of the path's end.", "eV": {"r²SCAN+rVV10": 0.32, "HSE06-D3(BJ)": 0.19, "rev-vdW-DF2": 0.41, "RPBE": 0.2, "ωB97M-V": 0.25}, "agreement": "The slab's 4 methods with dispersion span 0.22 eV, or 69% of r²SCAN+rVV10's value.", "zero_point_term_to_add_eV": {"r²SCAN+rVV10": -0.03}}, {"quantity": "largest rise", "definition": "Each method's own largest rise from one state to a later one, between the reactants and the products, among the states that it calculated. In r²SCAN+rVV10 it's from the adsorbed complex to the products apart.", "eV": {"r²SCAN+rVV10": 1.52, "HSE06-D3(BJ)": 1.17, "rev-vdW-DF2": 2.03, "RPBE": 1.3, "ωB97M-V": 1.24}, "agreement": "The slab's 4 methods with dispersion span 0.86 eV, or 57% of r²SCAN+rVV10's value."}, {"quantity": "adsorption energy", "definition": "The energy of the adsorbed complex less that of the reactants apart. It's negative where the gas binds, before it reacts. Only places near the reacting sites were searched.", "eV": {"r²SCAN+rVV10": -1.39, "HSE06-D3(BJ)": -1.45, "rev-vdW-DF2": -1.24, "RPBE": 0.18, "ωB97M-V": -1.43}, "agreement": "The slab's 4 methods with dispersion agree on the sign, and span 0.21 eV, or 15% of r²SCAN+rVV10's value. RPBE, without dispersion, has the opposite sign to r²SCAN+rVV10."}, {"quantity": "reaction energy", "definition": "The energy of the products apart less that of the reactants apart. It's negative where the step releases energy. The surface after was relaxed from this path's end, and may not be in its lowest form.", "eV": {"r²SCAN+rVV10": 0.13, "HSE06-D3(BJ)": -0.28, "rev-vdW-DF2": 0.8, "RPBE": 0.98, "ωB97M-V": -0.18}, "agreement": "The slab's 4 methods with dispersion disagree on the sign, and span 1.08 eV, or 831% of r²SCAN+rVV10's value. RPBE, without dispersion, has the same sign as r²SCAN+rVV10."}, {"quantity": "reaction energy before anything leaves", "definition": "The energy of the path's end less that of the reactants apart.", "eV": {"r²SCAN+rVV10": -0.67, "HSE06-D3(BJ)": -0.77, "rev-vdW-DF2": -0.47, "RPBE": 1.1, "ωB97M-V": -0.73}, "agreement": "The slab's 4 methods with dispersion agree on the sign, and span 0.30 eV, or 45% of r²SCAN+rVV10's value. RPBE, without dispersion, has the opposite sign to r²SCAN+rVV10."}, {"quantity": "desorption energy of what leaves", "definition": "The energy of the products apart less that of the path's end. It includes the surface's relaxation afterwards, and no barrier to it was searched for.", "eV": {"r²SCAN+rVV10": 0.8, "HSE06-D3(BJ)": 0.49, "rev-vdW-DF2": 1.27, "RPBE": -0.12, "ωB97M-V": 0.54}, "agreement": "The slab's 4 methods with dispersion agree on the sign, and span 0.78 eV, or 98% of r²SCAN+rVV10's value. RPBE, without dispersion, has the opposite sign to r²SCAN+rVV10."}], "rate_constants": {"about": "log₁₀ of rates in s⁻¹ over one saddle at one site, by harmonic transition-state theory. Each takes its method's energies, and r²SCAN+rVV10's quantum vibrations of the atoms that the zero-point terms cover, with those under 50 cm⁻¹ raised to that. The spread is that of the methods with dispersion. It isn't the whole error, since tunnelling, other paths, anharmonic motion and the other atoms' entropy are left out. None is given where a barrier is too low for the theory, or from a molecule that the method binds by under 3kT. They haven't been checked against measurements, and aren't rates of growth or etching.", "tables": [{"of": "From the adsorbed complex over the saddle. The molecule can desorb instead, so this doesn't rank gases by how readily they react. The products lie above this saddle, so the whole step can be far slower.", "rates": [{"celsius": 100, "log10_per_second": {"r²SCAN+rVV10": -0.8, "HSE06-D3(BJ)": 1.6, "rev-vdW-DF2": -2.4, "RPBE": null, "ωB97M-V": 0.5}, "spread_in_decades": 4.0}, {"celsius": 200, "log10_per_second": {"r²SCAN+rVV10": 2.1, "HSE06-D3(BJ)": 4.0, "rev-vdW-DF2": 0.8, "RPBE": null, "ωB97M-V": 3.2}, "spread_in_decades": 3.2}, {"celsius": 300, "log10_per_second": {"r²SCAN+rVV10": 4.0, "HSE06-D3(BJ)": 5.6, "rev-vdW-DF2": 2.9, "RPBE": null, "ωB97M-V": 4.9}, "spread_in_decades": 2.7}, {"celsius": 400, "log10_per_second": {"r²SCAN+rVV10": 5.3, "HSE06-D3(BJ)": 6.6, "rev-vdW-DF2": 4.4, "RPBE": null, "ωB97M-V": 6.1}, "spread_in_decades": 2.2}]}, {"of": "Backwards from the path's end over the saddle. The molecule can desorb instead, so this doesn't rank gases by how readily they react.", "rates": [{"celsius": 100, "log10_per_second": {"r²SCAN+rVV10": 9.0, "HSE06-D3(BJ)": 10.8, "rev-vdW-DF2": 7.8, "RPBE": null, "ωB97M-V": 9.9}, "spread_in_decades": 3.0}, {"celsius": 200, "log10_per_second": {"r²SCAN+rVV10": 9.9, "HSE06-D3(BJ)": 11.3, "rev-vdW-DF2": 9.0, "RPBE": null, "ωB97M-V": 10.6}, "spread_in_decades": 2.3}, {"celsius": 300, "log10_per_second": {"r²SCAN+rVV10": 10.5, "HSE06-D3(BJ)": 11.7, "rev-vdW-DF2": 9.8, "RPBE": null, "ωB97M-V": 11.1}, "spread_in_decades": 1.9}, {"celsius": 400, "log10_per_second": {"r²SCAN+rVV10": 11.0, "HSE06-D3(BJ)": 12.0, "rev-vdW-DF2": 10.3, "RPBE": null, "ωB97M-V": 11.5}, "spread_in_decades": 1.7}]}]}, "notes": ["A separate search over sites and conformers found no product of this equation alone that lies more than 0.05 eV below this path's.", "HSE06-D3(BJ)'s values are less sure, since the program warned of the saddle, the path's end and the adsorbed complex (dispersion reference change).", "In HSE06-D3(BJ) the atoms' moments differ much from r²SCAN+rVV10's in the saddle.", "In ωB97M-V the atoms' moments differ much from r²SCAN+rVV10's in the saddle."], "states": {"about": "All of these are r²SCAN+rVV10's, unless a key names another method. An atom's number is its place in the cell, and a bonded neighbour is any atom within about 1.3 times the sum of the covalent radii, which at a saddle can be a mere contact. Energies count from the surface before the step, with any arriving gas far away. An imaginary wavenumber is from DFT's curvature along a direction that the optimiser's model gave, so its size is a lower limit. Stiff vibrations are the harmonic ones above 1300 cm⁻¹, of the atoms around the reacting bonds alone. Atoms' moments are Hirshfeld's. A slab's gap and edges are those of the whole thin slab at its k-points, surface states and underside included, so they aren't the material's own. Where a molecule has no bound empty level, its LUMO is a state of its box. The dipole is the whole cell's, and is positive where its positive end is on top.", "in_order": [{"state": "the surface before the step", "is": "a minimum", "lengths_Å": {"O98–H102": 0.97}, "stiff_vibrations_per_cm": [3731, 3802], "bonded_neighbours_Å": {"O98": "H102 0.97, Si74 1.63", "H102": "O98 0.97", "O105": "H109 0.96, Si81 1.63"}, "bader_charges_e": {"O98": -1.46, "H102": 0.62, "O105": -1.45}, "gap_eV": {"r²SCAN+rVV10": 6.72, "HSE06-D3(BJ)": 7.77}, "band_edges_from_the_vacuum_eV": {"r²SCAN+rVV10": {"highest_filled": -8.31, "lowest_empty": -1.59}, "HSE06-D3(BJ)": {"highest_filled": -9.17, "lowest_empty": -1.4}}, "dipole_e_Å": -0.08}, {"state": "the arriving gas", "is": "a molecule of NiC₁₀H₁₄O₄", "lengths_Å": {"Ni113–O130": 1.83, "Ni113–O134": 1.83}, "stiff_vibrations_per_cm": [1433, 1539], "bonded_neighbours_Å": {"Ni113": "O120 1.83, O130 1.83, O134 1.83, O116 1.83", "O130": "C129 1.27, Ni113 1.83", "O134": "C132 1.27, Ni113 1.83"}, "bader_charges_e": {"Ni113": 1.12, "O130": -1.15, "O134": -1.15}, "homo_lumo_gap_eV": {"r²SCAN+rVV10": 2.27, "HSE06-D3(BJ)": 4.26}}, {"state": "the adsorbed complex", "is": "a minimum off the path, the lowest that was found with the gas whole, which may lie at another site", "energy_eV": -1.39, "lengths_Å": {"Ni113–O130": 1.85, "Ni113–O134": 1.84, "O130–H101": 1.78, "O134–H102": 1.81}, "stiff_vibrations_per_cm": [1386, 1510, 3502, 3763], "bonded_neighbours_Å": {"H101": "O97 0.98", "H102": "O98 0.98", "Ni113": "O116 1.82, O120 1.82, O134 1.84, O130 1.85", "O130": "C129 1.29, Ni113 1.85", "O134": "C132 1.28, Ni113 1.84"}, "bader_charges_e": {"H101": 0.65, "H102": 0.65, "Ni113": 1.11, "O130": -1.18, "O134": -1.18, "sum over the atoms from the gas": 0.06}, "gap_eV": {"r²SCAN+rVV10": 2.26, "HSE06-D3(BJ)": 4.11}, "dipole_e_Å": 0.35}, {"state": "the path's start", "is": "a minimum", "energy_eV": -1.06, "lengths_Å": {"H102–O130": 2.05, "Ni113–O98": 2.89, "O98–H102": 0.96, "Ni113–O105": 3.64, "Ni113–O130": 1.84, "Ni113–O134": 1.82}}, {"state": "the saddle", "is": "a saddle", "energy_eV": -0.34, "lengths_Å": {"H102–O130": 1.58, "Ni113–O98": 2.13, "O98–H102": 1.0, "Ni113–O105": 3.5, "Ni113–O130": 2.32, "Ni113–O134": 1.82}, "angles_deg": {"O98–H102–O130": 146, "Ni113–O130–H102": 66, "H102–O98–Ni113": 81, "O130–Ni113–O98": 67, "O134–Ni113–O98": 89}, "imaginary_wavenumber_per_cm": 129, "stiff_vibrations_per_cm": [1415, 1533, 3017, 3801], "bonded_neighbours_Å": {"O98": "H102 1.00, Si74 1.63, Ni113 2.13", "H102": "O98 1.00", "O105": "H109 0.96, Si81 1.62", "Ni113": "O116 1.81, O120 1.82, O134 1.82, O98 2.13", "O130": "C129 1.28", "O134": "C132 1.27, Ni113 1.82"}, "bader_charges_e": {"O98": -1.49, "H102": 0.66, "O105": -1.44, "Ni113": 1.2, "O130": -1.24, "O134": -1.16}, "gap_eV": {"r²SCAN+rVV10": 1.96, "HSE06-D3(BJ)": 3.53}, "dipole_e_Å": 0.38}, {"state": "the path's end", "is": "a minimum", "energy_eV": -0.67, "lengths_Å": {"H102–O130": 1.05, "Ni113–O98": 1.86, "O98–H102": 1.41, "Ni113–O105": 3.29, "Ni113–O130": 3.02, "Ni113–O134": 1.84}, "stiff_vibrations_per_cm": [1402, 1459, 1557, 2180, 3766], "bonded_neighbours_Å": {"O98": "Si74 1.61, Ni113 1.86", "H102": "O130 1.05", "O105": "H109 0.96, Si81 1.62", "Ni113": "O116 1.81, O120 1.82, O134 1.84, O98 1.86", "O130": "H102 1.05, C129 1.31", "O134": "C132 1.26, Ni113 1.84"}, "bader_charges_e": {"O98": -1.47, "H102": 0.66, "O105": -1.46, "Ni113": 1.15, "O130": -1.24, "O134": -1.16}, "gap_eV": {"r²SCAN+rVV10": 2.25, "HSE06-D3(BJ)": 4.24}, "dipole_e_Å": 0.71}, {"state": "the surface after the step", "is": "a minimum", "lengths_Å": {"Ni113–O98": 1.83, "Ni113–O105": 2.09}, "stiff_vibrations_per_cm": [3701], "bonded_neighbours_Å": {"O98": "Si74 1.58, Ni113 1.83", "O105": "H109 0.97, Si81 1.66, Ni113 2.09", "Ni113": "O98 1.83, O116 1.91, O120 1.93, O105 2.09"}, "bader_charges_e": {"O98": -1.52, "O105": -1.42, "Ni113": 1.33}, "moments_muB": {"cell": 2.0, "Ni113": 1.7}, "gap_eV": {"r²SCAN+rVV10": 2.46, "HSE06-D3(BJ)": 4.43}, "band_edges_from_the_vacuum_eV": {"r²SCAN+rVV10": {"highest_filled": -5.74, "lowest_empty": -3.29}, "HSE06-D3(BJ)": {"highest_filled": -6.51, "lowest_empty": -2.08}}, "dipole_e_Å": 0.49}, {"state": "the leaving gas", "is": "a molecule of C₅H₈O₂", "lengths_Å": {"H102–O130": 1.03}, "stiff_vibrations_per_cm": [1336, 1555, 1634, 2615], "bonded_neighbours_Å": {"H102": "O130 1.03", "O130": "H102 1.03, C129 1.32", "O134": "C132 1.25"}, "bader_charges_e": {"H102": 0.64, "O130": -1.2, "O134": -1.2}, "homo_lumo_gap_eV": {"r²SCAN+rVV10": 4.08, "HSE06-D3(BJ)": 4.96}}]}, "structures": {"about": "Positions in Å of the reacting groups and the atoms that hold them, with the vacuum along +z. The slab is periodic in its plane, so two bonded atoms may be printed a cell apart. The minima and saddles are r²SCAN+rVV10's.", "the path's start": "Si74 1.25 10.59 12.31; Si81 5.08 12.28 12.79; O98 1.55 11.19 13.78; H102 0.96 11.82 14.22; O105 4.98 11.63 14.26; H109 4.14 11.26 14.56; Ni113 2.13 11.92 16.51; C114 6.13 12.00 17.47; C115 4.77 12.53 17.13; O116 3.87 11.64 16.99; C117 4.57 13.90 16.95; C118 3.37 14.43 16.48; C119 3.26 15.90 16.21; O120 2.32 13.73 16.22; H121 6.56 11.59 16.55; H122 6.04 11.19 18.19; H123 6.78 12.78 17.85; H124 5.39 14.57 17.12; H125 3.34 16.08 15.14; H126 4.04 16.46 16.71; H127 2.28 16.26 16.53; C128 -1.96 11.76 15.96; C129 -0.56 11.27 16.11; O130 0.35 12.19 16.13; C131 -0.30 9.91 16.19; C132 0.99 9.39 16.40; C133 1.24 7.92 16.36; O134 2.02 10.10 16.64; H135 -2.67 10.94 15.86; H136 -2.22 12.36 16.84; H137 -2.04 12.43 15.10; H138 -1.12 9.21 16.07; H139 1.92 7.71 15.54; H140 1.74 7.60 17.28; H141 0.32 7.35 16.22", "the saddle": "Si74 1.17 10.60 12.32; Si81 5.09 12.25 12.79; O98 1.25 11.37 13.75; H102 0.42 11.72 14.19; O105 5.02 11.60 14.27; H109 4.40 10.89 14.43; Ni113 1.89 11.33 15.79; C114 4.59 11.14 18.86; C115 3.83 11.72 17.71; O116 2.94 10.95 17.22; C117 4.12 13.01 17.24; C118 3.46 13.59 16.17; C119 3.86 14.95 15.67; O120 2.48 13.04 15.54; H121 5.18 10.29 18.50; H122 3.90 10.76 19.60; H123 5.26 11.86 19.31; H124 4.93 13.56 17.71; H125 4.16 14.87 14.63; H126 4.68 15.36 16.25; H127 3.00 15.63 15.71; C128 -2.61 11.78 15.96; C129 -1.23 11.23 15.79; O130 -0.30 12.07 15.56; C131 -1.05 9.84 15.90; C132 0.16 9.13 15.93; C133 0.11 7.64 16.11; O134 1.35 9.59 15.89; H135 -3.35 11.00 16.15; H136 -2.60 12.49 16.79; H137 -2.90 12.34 15.07; H138 -1.94 9.24 16.00; H139 0.87 7.17 15.48; H140 0.36 7.41 17.15; H141 -0.87 7.23 15.89", "the path's end": "Si74 1.14 10.67 12.42; Si81 5.07 12.22 12.76; O98 1.14 11.44 13.83; H102 -0.02 11.81 14.53; O105 5.01 11.47 14.19; H109 4.77 10.53 14.18; Ni113 1.99 11.23 15.47; C114 4.22 11.01 18.90; C115 3.66 11.60 17.64; O116 2.79 10.87 17.06; C117 4.09 12.84 17.19; C118 3.57 13.45 16.05; C119 4.04 14.80 15.61; O120 2.67 12.91 15.31; H121 4.70 10.05 18.66; H122 3.41 10.79 19.59; H123 4.95 11.67 19.37; H124 4.85 13.37 17.74; H125 4.38 14.74 14.57; H126 4.84 15.17 16.24; H127 3.20 15.50 15.62; C128 -2.97 11.54 15.90; C129 -1.57 11.13 15.58; O130 -0.87 12.12 15.07; C131 -1.17 9.83 15.80; C132 0.07 9.13 15.77; C133 -0.01 7.66 16.06; O134 1.25 9.55 15.61; H135 -3.54 10.74 16.36; H136 -2.95 12.41 16.56; H137 -3.47 11.86 14.98; H138 -1.99 9.19 16.09; H139 0.84 7.15 15.62; H140 0.05 7.53 17.15; H141 -0.94 7.22 15.71"}, "notes_on_the_results": {"doubts": ["The total spin changes between the path's end and the products apart. The crossing between the spin states wasn't calculated, and may lie higher or slow the step.", "The single point of the saddle, whose energy is the one used, lies 0.10 eV below the run that made its structure, so the two are probably in different electronic states."]}, "run_times": ["search for the step's paths with the learned potential PET-MAD and D3(BJ) (141 atoms): 5,993 s on 16 vCPUs (Intel Xeon).", "first guesses at the step's saddles with the learned potential PET-MAD and D3(BJ) (141 atoms): 883 s on 16 vCPUs (Intel Xeon).", "searches for saddles and their ends with a learned potential, and not DFT, 3 runs (141 atoms): 45 to 344 s each on one shared H100.", "turning groups about their bonds, with no energies: 3 s on 4 vCPUs (AMD EPYC).", "relaxations with a learned potential, and not DFT, 2 runs (126 to 141 atoms): 35 to 61 s each on one shared H100.", "checks of the proposed structures with the learned potential PET-MAD and D3(BJ), 2 runs (141 atoms): 124 to 659 s each on 8 vCPUs (AMD EPYC, Intel Xeon).", "r²SCAN+rVV10 relaxation in our DFT code, with the learned potential PET-MAD choosing the steps, 15 runs (112 to 141 atoms): 40 to 1,559 s each on 16 vCPUs (AMD EPYC, Intel Xeon).", "r²SCAN+rVV10 single point in our DFT code, with a search for lower electronic states, 15 runs (112 to 141 atoms): 43 to 1,462 s each on 16 vCPUs (AMD EPYC, AMD EPYC 9755, Intel Xeon).", "r²SCAN+rVV10 relaxation of a molecule in our DFT code, with the learned potential PET-MAD choosing the steps (29 atoms): 91 s on 16 vCPUs (Intel Xeon).", "r²SCAN+rVV10 single point of a molecule in our DFT code, with a search for lower electronic states (29 atoms): 116 s on 16 vCPUs (AMD EPYC).", "r²SCAN+rVV10 search for saddles and their ends in our DFT code, with the learned potential PET-MAD choosing the steps (141 atoms): 1,914 s on 16 vCPUs (Intel Xeon).", "search for the lowest product with the learned potential PET-MAD and D3(BJ) (141 atoms): 1,050 s on 16 vCPUs (AMD EPYC).", "r²SCAN+rVV10 relaxation of a molecule in our DFT code, with the learned potential PET-MAD choosing the steps, 2 runs (15 atoms): 30 to 49 s each on 8 vCPUs (AMD EPYC, Intel Xeon).", "r²SCAN+rVV10 single point of a molecule in our DFT code, with a search for lower electronic states, 2 runs (15 atoms): 29 to 172 s each on 8 vCPUs (AMD EPYC, Intel Xeon).", "rev-vdW-DF2 single point of a molecule in our DFT code, with a search for lower electronic states (29 atoms): 56 s on 16 vCPUs (Intel Xeon).", "RPBE single point of a molecule in our DFT code, with a search for lower electronic states (29 atoms): 34 s on 16 vCPUs (Intel Xeon).", "HSE06-D3(BJ) single point of a molecule in our DFT code, with a search for lower electronic states (29 atoms): 30 s on one H100.", "ωB97M-V single point of a molecule in our DFT code, with a search for lower electronic states (29 atoms): 53 s on one H100.", "rev-vdW-DF2 single point of a molecule in our DFT code, with a search for lower electronic states (15 atoms): 25 s on 8 vCPUs (AMD EPYC 9755).", "RPBE single point of a molecule in our DFT code, with a search for lower electronic states (15 atoms): 12 s on 8 vCPUs (AMD EPYC).", "HSE06-D3(BJ) single point of a molecule in our DFT code, with a search for lower electronic states (15 atoms): 32 s on 8 vCPUs (AMD EPYC).", "ωB97M-V single point of a molecule in our DFT code, with a search for lower electronic states (15 atoms): 105 s on 8 vCPUs (AMD EPYC 9755).", "rev-vdW-DF2 single point in our DFT code, with a search for lower electronic states (112 atoms): 34 s on 16 vCPUs (AMD EPYC).", "RPBE single point in our DFT code, with a search for lower electronic states (112 atoms): 29 s on 16 vCPUs (AMD EPYC).", "HSE06-D3(BJ) single point in our DFT code, with a search for lower electronic states (112 atoms): 18 s on one H200.", "ωB97M-V single point in our DFT code, with a search for lower electronic states (112 atoms): 29 s on one H200.", "rev-vdW-DF2 single points on 4 structures in our DFT code, with a search for lower electronic states (141 atoms): 637 s on 16 vCPUs (AMD EPYC 9755).", "RPBE single points on 4 structures in our DFT code, with a search for lower electronic states (141 atoms): 296 s on 16 vCPUs (AMD EPYC).", "HSE06-D3(BJ) single points on 4 structures in our DFT code, with a search for lower electronic states (141 atoms): 135 s on one H100.", "ωB97M-V single points on 4 structures in our DFT code, with a search for lower electronic states (141 atoms): 421 s on one H100.", "r²SCAN+rVV10 force constants by finite differences in our DFT code, 6 runs (29 to 141 atoms): 234 to 1,407 s each on 16 vCPUs (AMD EPYC, Intel Xeon).", "r²SCAN+rVV10 force constants by finite differences in our DFT code (15 atoms): 106 s on 8 vCPUs (AMD EPYC)."]}